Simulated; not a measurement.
{"formula": "LaSb3Te6", "space_group": "P2_1/m", "property": "point defect", "of": {"defect": "Zr on La's site"}, "method": {"name": "r²SCAN+rVV10 supercell at one k-point, searched from several starting structures in PBEsol, corrected for its size, and set against HSE06's band edges", "program": "VASP 6.6.1, with our DFT code for the band edges and the permittivity, and pydefect 0.10.1 for the correction"}, "notes": ["Charges from +2 to −1 were calculated, in a supercell of 60 atoms whose images lie 12.9 Å apart. There, at one mean-value k-point, away from Γ, VASP relaxed twelve defect structures with PBEsol, and then, with r²SCAN+rVV10, the best at each charge that the defect held. A relaxation stops, often at its first step in the second functional, once it is predicted to gain under 4 meV more in the first or 8 meV in the second, and that gain is counted. One that runs out of steps may have up to 50 meV left. The size correction (after Kumagai and Oba) uses a static permittivity of 23 to 55 by axis.", "The remaining notes are on the crystal's structure and ground state.", "Without spin–orbit coupling, a narrow gap in r²SCAN+rVV10 of a compound of Sb, Te, Hg or Tl can be too wide as well as too narrow.", "With spin–orbit coupling a gap in r²SCAN+rVV10 is usually too narrow, so it needn't be nearer the real one than the gap without."], "caution": "Some of these results are doubtful; see the notes after them.", "values": {"host_band_gap_eV": 0.83, "stable_charges": [1, 0], "transition_levels": [{"charges": "+1/0", "above_valence_band_eV": 0.83, "below_conduction_band_eV": 0.0, "kind": "shallow donor"}], "formation_energy_with_fermi_level_at_valence_band_top_eV": {"+2": 0.43, "+1": 0.26, "0": 1.09}, "formation_energy_with_fermi_level_in_mid_gap_eV": 0.68, "growth_for_these_energies": {"favours_the_defect": "most", "chemical_potentials_from_elements_at_0_K_eV": {"Zr": -2.77, "La": -4.52}, "in_equilibrium_with": ["the phases into which the crystal would decompose, in its place", "solid LaTe₂ from the Materials Project", "solid ZrTe₂ from the Materials Project"]}}, "structure": {"cell": {"a": 13.04, "b": 4.298, "c": 13.028, "beta": 109.71}, "sites": [["La", "2e", 0.1941, 0.25, 0.0425], ["Sb", "2e", 0.3466, 0.25, 0.4537], ["Sb", "2e", 0.6073, 0.25, 0.1432], ["Sb", "2e", 0.9508, 0.25, 0.6917], ["Te", "2e", 0.1286, 0.25, 0.476], ["Te", "2e", 0.2346, 0.25, 0.798], ["Te", "2e", 0.5659, 0.25, 0.3867], ["Te", "2e", 0.6013, 0.25, 0.9208], ["Te", "2e", 0.756, 0.25, 0.7456], ["Te", "2e", 0.9743, 0.25, 0.1141]], "relaxed_in": "r²SCAN+rVV10", "starting_structure": "a guess, made by putting other elements into a known structure and scaling its cell"}, "ground_state": {"method": "r²SCAN+rVV10", "program": "our DFT code", "energy_above_hull_meV_per_atom": 33, "magnetic_order": "none"}, "notes_on_the_results": {"notes": ["Aligned by the mean electrostatic potential, HSE06's valence-band top lies 0.13 eV below r²SCAN+rVV10's, and its conduction-band bottom 0.11 eV above r²SCAN+rVV10's, whose gap is 0.59 eV with the supercell's settings. These values leave out spin–orbit coupling, which narrows the ground state's gap by 0.18 eV. Unless it is said below, a deep level stays put while those edges move, so its depth changes by that edge's shift.", "The level (+1/0) is shallow: no deeper state of its electron was found by a search that began in PBEsol, and a hydrogen-like model with a calculated band mass of 0.39 free-electron masses binds it by under 0.01 eV.", "At a charge of +1, it has 8 Te at 3.04 to 3.17 Å, where La had 8 Te at 3.25 to 3.40 Å.", "These energies put the crystal 33 meV per atom above its competing phases of other formulas, so it is taken as level with them, which narrows the chemical potentials' range or fixes them.", "Where Zr has a partly filled d or f shell, its levels are less sure, since r²SCAN misplaces such a shell. At a charge of −1 the extra electrons spread widely from each of the search's usual starting structures that settled in PBEsol, whose conduction band lies too low. So four distorted starting structures were relaxed again at a k-point where that band lies 0.08 eV higher. None gave a settled structure with those electrons localised in the gap. A DX centre isn't ruled out.", "At a charge of +2, where it isn't stable, the last carriers may be the band's own, which only so small a cell holds near the defect. Only the nearest neighbours are listed, so longer bonds may be left out.", "The remaining notes are on the crystal's structure and ground state.", "The ground state's band edges weren't searched for again with spin–orbit coupling, so its gap with that may be too wide."], "on_the_method": {"known_error": "Twenty donors' levels were 0.15 eV from measured ones on average, but the seven deeper than 0.1 eV were 0.4 off and the worst 1.4; formation energies were 0.5 eV off for Schottky and Frenkel pairs, nearly all in halides, and a like calculation of neutral oxygen vacancies was 0.8 eV off."}}, "run_times": {"this_property": ["Our DFT code, r²SCAN single point (20 atoms, 18 k-points): 24 s on 4 vCPUs (AMD EPYC).", "Our DFT code, r²SCAN single point (20 atoms, 56 k-points): 14 s on 16 vCPUs (AMD EPYC).", "Our DFT code, r²SCAN single point with band energies, 5 runs (20 atoms): from 13 s (36 k-points, bands at 4 k-points) to 44 s (40 k-points, bands at 86 k-points) on 16 vCPUs, summing to 2.1 min.", "Our DFT code, HSE06 single point with band energies (20 atoms, 18 k-points, bands at 3 k-points): 3.8 min on 32 vCPUs (Intel Xeon).", "Our DFT code, r²SCAN DFPT Γ-point phonons, permittivity and Born charges with their ground state (20 atoms, 56 k-points, 312-point k-mesh for the density and further k-points of its own for the field's response): 5.5 min on 32 vCPUs (AMD EPYC).", "pydefect, finite-size charge corrections, 12 runs: 2 to 3 s each on 4 vCPUs (AMD EPYC), summing to 31 s.", "Its runs, timed or not, include those on the perfect crystal, and any on an element, but not those behind its hull of competing phases."]}}